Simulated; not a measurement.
{"formula": "CaIrPdSi2", "space_group": "I-4m2", "property": "orbital make-up of the electronic states", "method": {"name": "r²SCAN, with Löwdin's projections of the states", "program": "our DFT code", "known_error": "In our tests on 61 crystals, our DFT code and VASP agreed within 0.05 eV on a centre and 1 point on a share nine times in ten, but another choice of orbitals often changes a share by 10 to 60% of itself, and typically moves a centre by 0.1 eV, or by 0.3 for an early metal's d and 0.7 for a metal's p."}, "notes": ["Our DFT code projects the states on free atoms' orbitals, made orthogonal by Löwdin's method, and our own script averages over energy, so counts and shares are approximate.", "A shell's centre is the mean energy of the middle 80% of its filled states, over all its element's atoms, and its marks are the means around their 10% and 90% points. Its count includes its share of the bonds, so a formally empty shell has one too.", "Energies are from the Fermi level, and states are counted down to −12 eV, or −17 for Si 3p. A shell may have gaps between its marks, so its centre is a mean and needn't be a level. Weight in a distant band can pull a mark far out, and the centre too.", "Densities of states are of both spins, and are converged to about 5%, except beside narrow peaks and in dips. Those at the Fermi level are averaged over about 0.1 eV, so beside a steep edge they take in its tail.", "The rest of the states lies in shells that aren't named, such as most elements' outer s, or in no orbital, as between the atoms. Most metals' empty p shells aren't projected on, so their neighbours' counts and shares take in part of that weight.", "The empty d shell of Ca is projected on for the shares, and not for the counts.", "The d shell of Ca is wide enough to take in part of the neighbours' states, so its weight at the Fermi level can be too high.", "These states are calculated without spin–orbit coupling, which would split Ir 5d."], "structure": {"cell": {"a": 4.105, "c": 10.051}, "sites": [["Ca", "2a", 0, 0, 0], ["Ir", "2c", 0, 0.5, 0.25], ["Pd", "2d", 0, 0.5, 0.75], ["Si", "4e", 0, 0, 0.3773]], "relaxed_in": "r²SCAN", "starting_structure": "a calculated one from the Open Quantum Materials Database"}, "values": {"filled_shells": {"Ir 5d": {"electrons_per_atom": 8.2, "centre_eV": -3.49, "lower_mark_eV": -6.0, "upper_mark_eV": -1.4}, "Pd 4d": {"electrons_per_atom": 9.3, "centre_eV": -4.44, "lower_mark_eV": -6.3, "upper_mark_eV": -2.5}, "Si 3p": {"electrons_per_atom": 3.1, "centre_eV": -4.06, "lower_mark_eV": -7.0, "upper_mark_eV": -0.9}}, "states_at_the_fermi_level_per_eV_per_atom": 0.54, "mean_states_per_eV_per_atom_in_ranges_from_the_fermi_level": {"−1.5 to 0 eV": 0.4, "−0.3 to 0 eV": 0.5, "0 to 0.3 eV": 0.46, "0 to 1.5 eV": 0.43}, "shares_at_the_fermi_level_percent": {"Ir 5d": 30, "Si 3p": 29, "Pd 4d": 16, "Ca 3d": 12, "the rest": 13}, "states_at_the_fermi_level_per_eV_per_atom_of_its_element": {"Ca 3d": 0.32, "Ir 5d": 0.8, "Pd 4d": 0.44, "Si 3p": 0.39}}, "ground_state": {"method": "r²SCAN", "program": "our DFT code", "energy_above_hull_meV_per_atom": 44, "magnetic_order": "none"}, "notes_on_the_results": {"notes": ["Within 1.5 eV of the Fermi level the density of states, per eV and atom and averaged over about 0.1 eV, is highest (0.61) at +0.85 eV. Within 1.5 eV of the Fermi level it is lowest (0.24) at the lower end of that range."]}, "run_times": {"this_property": ["Our DFT code, r²SCAN single point with density of states, 2 runs (5 atoms, 9×9×9 k-mesh, 17×17×17 k-mesh for the density of states): 37 to 40 s each on 4 vCPUs (AMD EPYC).", "Of these, the runs added for the analysis of the shells (methods run: r²SCAN) used 2.7 vCPU-minutes.", "Of these, the runs added for the analysis of the Fermi level (methods run: r²SCAN) used 2.5 vCPU-minutes.", "A calculation may also rest on runs that weren't added for it."]}}